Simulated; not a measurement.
{"formula": "C8H4CaO4", "space_group": "P2_1/c", "property": "one free layer's structure and bands, and the energy to peel it off the crystal", "method": {"name": "r²SCAN+rVV10, with HSE06 for the gap that is marked so", "program": "dft", "known_error": "In our tests its exfoliation energies lay within the wide scatter of measurements for three crystals and 35% under the one measurement for a fourth, the gaps of 11 monolayers were on average a fifth narrower than tunnelling spectra give on a substrate (which itself narrows them), and the ionisation energies of three dichalcogenides were within 0.15 eV of the usual values on a substrate, so that with the narrow gaps their affinities came out 0.4 to 0.6 eV too large, while wide-gap BN's ionisation energy was 1.5 eV too small. Those tests were all without HSE06."}, "notes": ["X lies along the layer's a, and Y along its b.", "The layer's values leave out spin–orbit coupling.", "The shortest contact between the crystal's layers is H–H.", "The layer was relaxed with about 14 Å of vacuum between its images, keeping its symmetry, and wasn't tested for distortions or unstable vibrations. Its cell is converged to about 0.3% by its stress, with any steps made between relaxations in fixed cells.", "The space group and the ground state are the bulk crystal's, as are the sizes of the errors in the later notes, though their warnings about the method hold for the layer too.", "The remaining notes are on the crystal's structure and ground state.", "The gap in r²SCAN+rVV10 is typically 20 to 30% too narrow, by our tests."], "caution": "Some of these results are doubtful; see the notes after them.", "structure": {"free_layer": {"layer_group_in_its_standard_setting": "p2_1/b11", "cell": {"a": 6.575, "b": 9.538, "gamma": 90.0}, "columns": ["element", "x", "y", "height_Å"], "atoms": [["Ca", 0.0371, 0.6894, -0.194], ["Ca", 0.4629, 0.1894, -0.194], ["Ca", 0.5371, 0.8106, 0.194], ["Ca", 0.9629, 0.3106, 0.194], ["H", 0.1974, 0.0522, -6.347], ["H", 0.3026, 0.5522, -6.347], ["H", 0.6433, 0.6528, -5.862], ["H", 0.8567, 0.1528, -5.862], ["H", 0.1063, 0.4382, -4.536], ["H", 0.3937, 0.9382, -4.536], ["H", 0.7157, 0.1375, -3.566], ["H", 0.7843, 0.6375, -3.566], ["H", 0.2157, 0.3625, 3.566], ["H", 0.2843, 0.8625, 3.566], ["H", 0.6063, 0.0618, 4.536], ["H", 0.8937, 0.5618, 4.536], ["H", 0.1433, 0.8471, 5.862], ["H", 0.3567, 0.3472, 5.862], ["H", 0.6974, 0.4478, 6.347], ["H", 0.8026, 0.9478, 6.347], ["C", 0.1329, 0.0441, -5.353], ["C", 0.3671, 0.5441, -5.353], ["C", 0.5579, 0.6005, -5.082], ["C", 0.9421, 0.1005, -5.082], ["C", 0.2427, 0.9792, -4.342], ["C", 0.2573, 0.4792, -4.342], ["C", 0.6379, 0.5913, -3.802], ["C", 0.8621, 0.0913, -3.802], ["C", 0.1608, 0.9666, -3.062], ["C", 0.3392, 0.4666, -3.062], ["C", 0.5314, 0.5223, -2.788], ["C", 0.9686, 0.0223, -2.788], ["C", 0.2068, 0.4046, -1.994], ["C", 0.2932, 0.9046, -1.994], ["C", 0.6305, 0.5156, -1.44], ["C", 0.8695, 0.0156, -1.44], ["C", 0.1305, 0.9843, 1.44], ["C", 0.3695, 0.4844, 1.44], ["C", 0.7068, 0.0954, 1.994], ["C", 0.7932, 0.5954, 1.994], ["C", 0.0314, 0.9777, 2.788], ["C", 0.4686, 0.4777, 2.788], ["C", 0.6608, 0.5334, 3.062], ["C", 0.8392, 0.0334, 3.062], ["C", 0.1379, 0.9087, 3.802], ["C", 0.3621, 0.4087, 3.802], ["C", 0.7427, 0.5208, 4.342], ["C", 0.7573, 0.0208, 4.342], ["C", 0.0579, 0.8995, 5.082], ["C", 0.4421, 0.3995, 5.082], ["C", 0.6329, 0.4559, 5.353], ["C", 0.8671, 0.9559, 5.353], ["O", 0.2239, 0.2775, -1.68], ["O", 0.2761, 0.7775, -1.68], ["O", 0.0752, 0.4833, -1.464], ["O", 0.4248, 0.9833, -1.464], ["O", 0.7093, 0.6282, -1.023], ["O", 0.7907, 0.1282, -1.023], ["O", 0.6381, 0.4006, -0.822], ["O", 0.8619, 0.9006, -0.822], ["O", 0.1381, 0.0994, 0.822], ["O", 0.3619, 0.5994, 0.822], ["O", 0.2093, 0.8718, 1.023], ["O", 0.2907, 0.3718, 1.023], ["O", 0.5752, 0.0167, 1.464], ["O", 0.9248, 0.5167, 1.464], ["O", 0.7239, 0.2225, 1.68], ["O", 0.7761, 0.7225, 1.68]], "relaxed_in": "r²SCAN+rVV10"}, "bulk_crystal": {"cell": {"a": 13.388, "b": 6.575, "c": 9.538, "beta": 109.14}, "sites": [["Ca", "4e", 0.0153, 0.0373, 0.3177], ["H", "4e", 0.2807, 0.7137, 0.9921], ["H", "4e", 0.3588, 0.106, 0.7229], ["H", "4e", 0.4624, 0.6457, 0.5583], ["H", "4e", 0.5011, 0.1969, 0.1743], ["C", "4e", 0.1133, 0.6308, 0.5368], ["C", "4e", 0.1579, 0.2067, 0.6675], ["C", "4e", 0.2199, 0.532, 0.5785], ["C", "4e", 0.2419, 0.1606, 0.1435], ["C", "4e", 0.2996, 0.6392, 0.5457], ["C", "4e", 0.343, 0.2424, 0.1757], ["C", "4e", 0.4007, 0.5592, 0.5815], ["C", "4e", 0.4225, 0.1321, 0.1468], ["O", "4e", 0.0647, 0.6384, 0.6296], ["O", "4e", 0.0801, 0.7094, 0.409], ["O", "4e", 0.116, 0.0745, 0.57], ["O", "4e", 0.1332, 0.2244, 0.7834]], "relaxed_in": "r²SCAN+rVV10", "starting_structure": "a measured one from the Crystallography Open Database"}}, "values": {"exfoliation_energy_meV_per_Å2": 9.4, "exfoliation_energy_meV_per_atom": 9, "layer_band_gap_eV": 4.29, "layer_gap_is_direct": null, "layer_least_direct_gap_eV": 4.29, "layer_least_direct_gap_at": "a point 0.9 of the way from Γ to X", "layer_band_gap_hse06_eV": 5.27, "layer_ionisation_energy_eV": 5.73, "layer_electron_affinity_eV": 1.44, "layer_magnetic_order": "none", "layer_thickness_between_outermost_nuclei_Å": 12.69, "layer_strain_when_freed_percent": 0.0, "layer_spacing_in_the_crystal_Å": 12.65, "shortest_contact_between_layers_Å": 2.45}, "ground_state": {"method": "r²SCAN+rVV10", "program": "dft", "energy_above_hull_meV_per_atom": 173, "magnetic_order": "none"}, "notes_on_the_results": {"notes": ["The layer's gap comes out indirect, with its valence top at X and its conduction bottom at a point 0.9 of the way from Γ to X, but by under 0.1 eV, too little for the method to settle.", "In HSE06, by the DFT code, at the same positions and without spin–orbit coupling, the layer's gap is 5.27 eV, direct or nearly so. The crystal's gap in HSE06 is 5.17 eV."]}, "run_times": {"this_property": ["r²SCAN+rVV10 single point, 14 runs (68 atoms): from 14 s to 24 s (both of those: 36 k-points) on 16 vCPUs (AMD EPYC), summing to 4.5 min.", "r²SCAN+rVV10 relaxation in a fixed cell, 5 runs (68 atoms): from 39 s (12 k-points, cell with vacuum, 6 steps) to 78 s (12 k-points, cell with vacuum, 14 steps) on 16 vCPUs (AMD EPYC), summing to 4.1 min.", "r²SCAN+rVV10 single point with band energies, 3 runs (68 atoms, 12 k-points, cell with vacuum): from 39 s (bands at 18 k-points) to 59 s (bands at 36 k-points) on 16 vCPUs (AMD EPYC), summing to 2.4 min.", "HSE06 single point with band energies, 2 runs (68 atoms, bands at 2 k-points): 29 s (9 k-points) and 53 s (4 k-points, cell with vacuum) on 32 vCPUs (AMD EPYC).", "Together these used 3.7 vCPU-hours."]}}